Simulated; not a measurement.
{"formula": "LaScGeO5", "space_group": "C2/c", "property": "Seebeck coefficient against doping and temperature", "of": {"carriers": "electrons"}, "method": {"name": "Boltzmann equation at a constant relaxation time, on HSE06's bands with spin–orbit coupling, as our own script fitted them to its levels and r²SCAN's", "program": "The DFT code and BoltzTraP2 26.3.1", "known_error": "In our only tests with gaps over 1 eV in r²SCAN, on three oxides and TiCoSb, whose gaps reach 2.2 eV, it fell short of all 14 measured coefficients, typically by a third."}, "notes": ["BoltzTraP2 interpolated the bands from 173 k-points that symmetry leaves distinct, and misses further points near the edges by about 4 meV.", "Each mass is that of one parabolic band with as many electrons and the same conductivity or Seebeck coefficient.", "The values without an axis are for grains of all orientations side by side. In so low a symmetry the axes are the conductivity's principal ones, which are found anew at each doping and temperature.", "While one sign of carrier conducts, the coefficient depends on how the relaxation time changes with energy, and not on its length. The second set of values has scattering in proportion to the density of states, which in doped crystals missed measurements by more, nearly always falling short, and sometimes had the wrong sign.", "The highest power factor is sought among the dopings of 10¹⁷ to 10²¹ per cm³ that give the coefficient the carriers' own sign, and leave the Fermi level within 0.5 eV of the gap.", "Doping only moves the Fermi level in the static crystal's bands, which is crude at 10²¹ per cm³. Phonon drag and polarons are left out, and whether the crystal can be so doped or so heated isn't calculated.", "The remaining notes are on the crystal's structure and ground state.", "The gap in r²SCAN is typically 20 to 30% too narrow, by our tests."], "caution": "Some of these results are doubtful; see the notes after them.", "structure": {"cell": {"a": 6.872, "b": 9.302, "c": 7.276, "beta": 111.63}, "sites": [["La", "4e", 0, 0.3281, 0.25], ["Sc", "4a", 0, 0, 0], ["Ge", "4e", 0, 0.6785, 0.25], ["O", "4e", 0, 0.087, 0.25], ["O", "8f", 0.1109, 0.2124, 0.6165], ["O", "8f", 0.1757, 0.4372, 0.9249]], "relaxed_in": "r²SCAN", "starting_structure": "a calculated one from the Alexandria database"}, "values": {"net_doping_per_cm3": [1e+18, 1e+19, 1e+20, 1e+21], "seebeck_coefficient_microvolt_per_K": {"300 K": [-397, -206, -68, null], "600 K": [-488, -293, -121, null], "900 K": [-543, -347, -164, null]}, "seebeck_coefficient_with_scattering_by_density_of_states_microvolt_per_K": {"300 K": [-348, -162, -42, null], "600 K": [-436, -242, -80, null], "900 K": [-487, -291, -112, null]}, "seebeck_coefficient_by_axis_microvolt_per_K": {"best conducting": {"300 K": [-397, -206, -67, null], "600 K": [-488, -293, -122, null], "900 K": [-544, -347, -166, null]}, "second": {"300 K": [-398, -207, -70, null], "600 K": [-490, -294, -122, null], "900 K": [-544, -347, -164, null]}, "third": {"300 K": [-397, -206, -67, null], "600 K": [-488, -292, -120, null], "900 K": [-542, -345, -162, null]}}, "conductivity_over_relaxation_time_1e18_per_ohm_m_s": {"300 K": [0.058, 0.57, 5.3, null], "600 K": [0.055, 0.54, 5.1, null], "900 K": [0.051, 0.51, 4.8, null]}, "conductivity_over_relaxation_time_by_axis_1e18_per_ohm_m_s": {"best conducting": {"300 K": [0.061, 0.6, 5.5, null], "600 K": [0.058, 0.57, 5.4, null], "900 K": [0.054, 0.54, 5.1, null]}, "second": {"300 K": [0.06, 0.59, 5.5, null], "600 K": [0.057, 0.56, 5.3, null], "900 K": [0.054, 0.53, 5.1, null]}, "third": {"300 K": [0.053, 0.52, 4.7, null], "600 K": [0.05, 0.49, 4.6, null], "900 K": [0.046, 0.46, 4.3, null]}}, "fermi_level_above_the_conduction_band_bottom_eV": {"300 K": [-0.05, 0.02, 0.15, null], "600 K": [-0.17, -0.04, 0.14, null], "900 K": [-0.3, -0.12, 0.11, null]}, "conductivity_mass_in_electron_masses": {"300 K": [0.49, 0.49, 0.54, null], "600 K": [0.52, 0.52, 0.55, null], "900 K": [0.55, 0.55, 0.58, null]}, "seebeck_mass_in_electron_masses": {"300 K": [0.47, 0.47, 0.5, null], "600 K": [0.48, 0.48, 0.49, null], "900 K": [0.49, 0.49, 0.5, null]}, "highest_power_factor_over_relaxation_time_1e10_W_per_m_K2_s": {"300 K": 2.8, "600 K": 7.6, "900 K": 13}, "doping_at_that_power_factor_per_cm3": {"300 K": 3e+19, "600 K": 8e+19, "900 K": 1e+20}, "seebeck_coefficient_at_that_power_factor_microvolt_per_K": {"300 K": -137, "600 K": -139, "900 K": -143}, "gap_of_these_bands_eV": 5.67}, "ground_state": {"method": "r²SCAN", "program": "dft", "energy_above_hull_meV_per_atom": 9, "magnetic_order": "none"}, "notes_on_the_results": {"notes": ["The bands are r²SCAN's, corrected by a fit to HSE06's own levels at 52 k-points. Near the edges the fit misses a point that is left out of it by about 8 meV, on average.", "The bands have a gap of 5.67 eV, against a gap of 4.56 eV in r²SCAN with spin–orbit coupling. HSE06 places f bands only roughly, so these results would be unreliable if the narrow f bands of La lay near a band edge, which this calculation doesn't tell.", "Within 0.3 eV of their bottom, the conduction bands have minima at Γ (one valley).", "A null Seebeck coefficient at one doping is where the Fermi level would lie over 0.5 eV beyond the gap, which wasn't calculated."]}, "run_times": {"this_property": ["r²SCAN+SOC single point with band energies, 7 runs (16 atoms, 45 k-points): from 9 s (bands at 11 k-points) to 56 s (bands at 60 k-points) on 16 vCPUs, summing to 3.4 min.", "Gaussian-process model of a hybrid's correction to the bands, 4 runs: 1 to 3 s each on 4 vCPUs (AMD EPYC), summing to 8 s.", "HSE06+SOC single point with band energies, 4 runs (16 atoms, 3×3×3 k-mesh, light settings): from 1.9 min to 3.6 min (both of those: bands at 12 k-points) on 16 vCPUs (Intel Xeon), summing to 9.6 min.", "BoltzTraP2, band interpolation and Boltzmann transport (16 atoms, 12 bands, 173 irreducible k-points): 6 s on 4 vCPUs (AMD EPYC).", "BoltzTraP2, band interpolation and search for valleys (16 atoms, 12 bands, 173 irreducible k-points): 3 s on 4 vCPUs (AMD EPYC).", "Together these used 3.5 vCPU-hours."]}}